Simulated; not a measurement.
{"formula": "BaSnF4", "space_group": "P4/nmm", "property": "point defect", "of": {"defect": "In on Sn's site"}, "method": {"name": "HSE06 supercell at one k-point, with the atoms held where r²SCAN+rVV10 left them after a search in PBEsol, and corrected for its size", "program": "VASP 6.6.1, with our DFT code for the band gap and the permittivities, and pydefect 0.10.1 for the correction", "known_error": "Twenty donors' levels were 0.13 eV from measured ones on average, but the eight deeper than 0.1 eV were 0.3 off and the worst 1.2."}, "notes": ["Charges from +1 to −1 were calculated, in a supercell of 60 atoms whose images lie 9.6 Å apart. There, at one mean-value k-point, away from Γ, VASP relaxed nine defect structures with PBEsol, and then, with r²SCAN+rVV10, the best at each charge that the defect held. A relaxation stops, often at its first step in the second functional, once it is predicted to gain under 4 meV more in the first or 8 meV in the second, and that gain is counted. One that runs out of steps may have up to 50 meV left. The size correction (after Kumagai and Oba) uses a static permittivity of 8 to 34 by axis.", "Only the nearest neighbours are listed, so longer bonds may be left out.", "The remaining notes are on the crystal's structure and ground state.", "The gap of a halide in r²SCAN+rVV10 is typically 25 to 35% too narrow, by our tests."], "caution": "Some of these results are doubtful; see the notes after them.", "structure": {"origin_choice": 2, "cell": {"a": 4.307, "c": 10.822}, "sites": [["Ba", "2c", 0.25, 0.25, 0.1367], ["Sn", "2c", 0.25, 0.25, 0.6199], ["F", "2a", 0.75, 0.25, 0], ["F", "2c", 0.25, 0.25, 0.8116], ["F", "4f", 0.75, 0.25, 0.3186]], "relaxed_in": "r²SCAN+rVV10", "starting_structure": "a calculated one from the Materials Project"}, "values": {"host_band_gap_eV": 4.4, "stable_charges": [1, -1], "transition_levels": [{"charges": "+1/-1", "above_valence_band_eV": 2.64, "below_conduction_band_eV": 1.77}]}, "ground_state": {"method": "r²SCAN+rVV10", "program": "our DFT code", "energy_above_hull_meV_per_atom": 0, "magnetic_order": "none"}, "notes_on_the_results": {"notes": ["VASP then ran HSE06 on three of the defect's structures and on the perfect cell, with the atoms held. Those are the states that were stable in r²SCAN or might become so, and the hybrid hasn't tested any other charge. The valence-band top is the perfect cell's highest level, moved by r²SCAN's step from its k-point to the true top, and the gap of 4.4 eV is HSE06's by our DFT code. These values leave out spin–orbit coupling, which narrows the ground state's gap by 0.02 eV.", "As the Fermi level rises through the gap, the defect's charge goes from +1 to −1. (+1/−1) lies 2.64 eV above the valence-band top and 1.77 eV below the conduction-band bottom. It takes more than one electron at once (negative U), and there the charge 0 lies 0.62 eV higher.", "Counting from the valence-band top, the study from r²SCAN+rVV10's energies, in the same gap, has (+1/−1) at 2.45 eV.", "At a charge of −1, it has 5 F at 2.29 to 2.42 Å, where Sn had 5 F at 2.07 to 2.25 Å. At a charge of +1, it has 6 F at 2.06 to 2.11 Å, where Sn had 5 F at 2.07 to 2.25 Å, and one F atom has moved 2.1 Å towards the defect's site.", "HSE06 often makes so wide a gap too narrow, by a few tenths of an eV or, in the widest, by over 2 eV, so levels may lie further from one edge or both than is given, and one just inside the true gap may be missed."]}, "run_times": {"this_property": ["Our DFT code, r²SCAN single point, 2 runs (12 atoms): 11 s (64 k-points) and 20 s (196 k-points) on 4 vCPUs (AMD EPYC).", "Our DFT code, r²SCAN single point with band energies, 5 runs (12 atoms): from 8 s (64 k-points, bands at 4 k-points) to 13 s (64 k-points, bands at 42 k-points) on 4 vCPUs (AMD EPYC), summing to 50 s.", "Our DFT code, HSE06 single point with band energies (12 atoms, 36 k-points, bands at 3 k-points): 40 s on 16 vCPUs (AMD EPYC).", "Our DFT code, r²SCAN DFPT Γ-point phonons, permittivity and Born charges with their ground state (12 atoms, 64 k-points, further k-points of its own for the field's response): 21 s on 16 vCPUs (AMD EPYC).", "pydefect, finite-size charge corrections, 10 runs: 2 to 3 s each on 4 vCPUs (AMD EPYC), summing to 25 s.", "Its runs, timed or not, include those on the perfect crystal, and the semilocal search for the defect's structures."]}}